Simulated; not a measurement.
{"formula": "La4Bi2O9", "space_group": "P1", "property": "point defect", "of": {"defect": "Zr on La's site", "site": ["La", "1a", 0.0465, 0.6783, 0.3611]}, "method": {"name": "r²SCAN supercell at one k-point, searched from several starting structures in PBEsol, corrected for its size, and set against HSE06's band edges", "program": "VASP 6.6.1, with our DFT code for the band edges and the permittivity, and pydefect 0.10.1 for the correction"}, "notes": ["The band edges are HSE06's, by our DFT code, 3.6 eV apart. Aligned by the mean electrostatic potential, HSE06's valence-band top lies 0.43 eV below r²SCAN's, and its conduction-band bottom 0.29 eV above r²SCAN's, whose gap is 2.89 eV with the supercell's settings. These values leave out spin–orbit coupling, which narrows the ground state's gap by 0.13 eV. Unless it is said below, a deep level stays put while those edges move, so its depth changes by that edge's shift.", "Each charge's spin was chosen at a k-point that splits degenerate levels, and in PBEsol unless another came close there, so a higher one may be the true one. Only the nearest neighbours are listed, so longer bonds may be left out.", "The remaining notes are on the crystal's structure and ground state.", "With spin–orbit coupling a gap in r²SCAN is usually too narrow, so it needn't be nearer the real one than the gap without."], "caution": "Some of these results are doubtful; see the notes after them.", "values": {"stable_charges": null, "transition_levels": null, "formation_energy_with_fermi_level_at_valence_band_top_eV": null, "formation_energy_with_fermi_level_in_mid_gap_eV": null}, "structure": {"cell": {"a": 5.815, "b": 5.842, "c": 9.325, "alpha": 108.78, "beta": 93.94, "gamma": 92.45}, "sites": [["La", "1a", 0, 0, 0], ["La", "1a", 0.0092, 0.3597, 0.723], ["La", "1a", 0.0465, 0.6783, 0.3611], ["La", "1a", 0.5638, 0.4941, 0.0176], ["Bi", "1a", 0.4609, 0.8434, 0.7441], ["Bi", "1a", 0.6219, 0.0811, 0.3179], ["O", "1a", 0.1668, 0.598, 0.5796], ["O", "1a", 0.2702, 0.1703, 0.8591], ["O", "1a", 0.2928, 0.7077, 0.9003], ["O", "1a", 0.3832, 0.7468, 0.2599], ["O", "1a", 0.7608, 0.6578, 0.844], ["O", "1a", 0.7666, 0.1747, 0.8648], ["O", "1a", 0.8241, 0.8332, 0.1748], ["O", "1a", 0.837, 0.3302, 0.2028], ["O", "1a", 0.8519, 0.0498, 0.4926]], "relaxed_in": "r²SCAN", "starting_structure": "a calculated one from the Materials Project"}, "ground_state": {"method": "r²SCAN", "program": "our DFT code", "energy_above_hull_meV_per_atom": 96, "magnetic_order": "none"}, "notes_on_the_results": {"notes": ["Charges from +1 to −3 were calculated, in a supercell of 60 atoms whose images lie 10.6 Å apart. There, at one mean-value k-point, away from Γ, VASP relaxed 22 defect structures with PBEsol, and then, with r²SCAN, the best at each charge that the defect held. A relaxation stops, often at its first step in the second functional, once it is predicted to gain under 4 meV more in the first or 8 meV in the second, and that gain is counted. One that runs out of steps may have up to 50 meV left. The size correction (after Kumagai and Oba) uses a static permittivity of 11 to 25 by axis. Of three sites it is on the one that is lowest at a charge of +1, by 0.05 and 0.17 eV in PBEsol. Its other charges were started only there, and on another site its levels may differ. Of the four sites that La has, only three were calculated.", "The defect's levels aren't settled, since at a charge of −3 the whole cell rearranged. Started from the same rearrangement, the perfect supercell gains nothing that matters in PBEsol, so the rearrangement is the defect's own, and reaches too far for this cell.", "The study goes on without counting those runs of the defect, so none of the numbers below is settled. As the Fermi level rises through the gap, the defect's charge goes from +1 to −1, then −3. (+1/−1) lies 2.51 eV above the valence-band top and 1.10 eV below the conduction-band bottom. It takes more than one electron at once, but there the charge 0 lies 0.02 eV higher with its electron self-trapped (and its self-interaction taken out), so near that a negative U isn't shown. (−1/−3) lies 3.00 eV above the valence-band top and 0.60 eV below the conduction-band bottom. It takes more than one electron at once (negative U), and there the charge −2 lies 0.22 eV higher. A missing state could only deepen the donor level.", "At a charge of +1, it has 5 O at 1.99 to 2.36 Å, where La had 5 O at 2.30 to 2.51 Å. At a charge of −1, it has 5 O at 1.99 to 2.33 Å, where La had 5 O at 2.30 to 2.51 Å, and one O atom has moved 2.1 Å off its site. At a charge of −3, it has 5 O at 1.95 to 2.41 Å, where La had 5 O at 2.30 to 2.51 Å, and one O atom has moved 2.2 Å off its site.", "Formation energy, not settled: 0.45 eV with the Fermi level in mid-gap (−1.35 eV at the valence-band top and −1.15 eV at the conduction-band bottom), under the conditions of growth that favour the defect most, with chemical potentials, counted from the elements at 0 K, of −7.06 eV for Zr and −5.73 eV for La, in equilibrium with elemental Bi, solid La₂O₃ from the Materials Project, solid La₃Bi₅O₁₂ (structure by analogy) and solid La₂Zr₂O₇ from the Materials Project. Where the energy is below zero, the defect would form until it had moved the Fermi level. These energies put the crystal 96 meV per atom above its competing phases of other formulas, so it is taken as level with them, which narrows the chemical potentials' range or fixes them.", "At a charge of 0 the defect can capture a hole from the valence-band top, which frees 2.52 eV. Its luminescence isn't settled, since its levels aren't, so these numbers are only for information. The atoms then move, by 5.3 amu^½ Å in mass-weighted distance, and give 1.50 eV to phonons, so the emission peaks at 1.03 eV. Of that relaxation, 0.31 eV is the correction for the cell's size, mostly for the ions' polarisation beyond it. The motion and its forces are only those within the cell. By the forces that set off that motion, the phonons' mean energy is 35 meV, and so the Huang–Rhys factor is 43. That makes the band 0.54 eV wide at half its height in the cold, and 0.70 eV at 300 K. The two states' parabolas cross 0.18 eV up, which is the classical barrier to capture without light. Any error in HSE06's gap passes into these energies. This capture is at the level (+1/0), 2.52 eV above the valence-band top and 1.08 eV below the conduction-band bottom. That isn't among the levels above, since the state at a charge of 0 misses being stable by 0.02 eV where it comes nearest. In that state the electron traps itself. 55% of its orbital is on one Bi, with 26% in all on three O nearby. The Bi's 4 bonds to O, of 2.11 to 2.37 Å, lengthen by between 0.02 and 0.54 Å. The Bi moves 0.39 Å relative to those neighbours.", "At a charge of −1 and −3 at least one starting structure didn't settle, or rearranged the whole cell, and is left out. Where Zr has a partly filled d or f shell, its levels are less sure, since r²SCAN misplaces such a shell. Much of the conduction-band bottom lies on La, whose 4f levels r²SCAN misplaces, so the defect's levels are less sure than usual.", "These further numbers aren't settled. Another state at a charge of −3 isn't counted, since the whole cell rearranged. If it is counted, then by r²SCAN's own states, at +1, 0, −1, −2 and −3, without the trapped one, (−1/−3) lies 0.80 eV below the conduction-band bottom.", "The remaining notes are on the crystal's structure and ground state.", "The crystal's relaxation moved far from the starting structure.", "Without spin–orbit coupling, a wide gap in r²SCAN of an oxide of Bi is typically within about 10% of the measured edge of absorption."], "on_the_method": {"known_error": "Twenty donors' levels were 0.15 eV from measured ones on average, but the seven deeper than 0.1 eV were 0.4 off and the worst 1.4; formation energies were 0.5 eV off for Schottky and Frenkel pairs, nearly all in halides, and a like calculation of neutral oxygen vacancies was 0.8 eV off."}}, "run_times": {"this_property": ["Our DFT code, r²SCAN single point (15 atoms, 36 k-points): 20 s on 4 vCPUs (Intel Xeon 6975P-C).", "Our DFT code, HSE06 single point with band energies (15 atoms, 36 k-points, bands at 3 k-points): 2.9 min on 16 vCPUs (AMD EPYC).", "Our DFT code, r²SCAN single point with band energies (15 atoms, 75 k-points, bands at 4 k-points): 68 s on 4 vCPUs (Intel Xeon Platinum 8124M).", "Our DFT code, r²SCAN DFPT Γ-point phonons, permittivity and Born charges with their ground state (15 atoms, 36 k-points, further k-points of its own for the field's response): 65 s on 16 vCPUs (AMD EPYC).", "pydefect, finite-size charge corrections, 32 runs: 2 to 5 s each on 4 vCPUs (AMD EPYC), summing to 87 s.", "Its runs, timed or not, include those on the perfect crystal, and any on an element, but not those behind its hull of competing phases."]}}